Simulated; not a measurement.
{"formula": "CsBaPS4", "space_group": "Pnma", "property": "Bader charges", "method": {"name": "r²SCAN+rVV10, with Bader's analysis of the density", "program": "our DFT code", "known_error": "In our tests on over 100 crystals, our DFT code's and VASP's mean charges of an element differed by 0.01 e in the median, and by about 0.3 e at most, in perchlorates, where our DFT code's match a calculation with all the electrons."}, "notes": ["A Bader charge is not an oxidation state: in a salt it's usually smaller, and in an alloy it also counts how the atoms share the space.", "Our own script averages the atoms' charges, and gives any maximum of the density on a bond between two like atoms of a non-metal or metalloid to those atoms.", "The remaining notes are on the crystal's structure and ground state.", "The gap in r²SCAN+rVV10 is typically 20 to 30% too narrow, by our tests."], "structure": {"cell": {"a": 11.618, "b": 6.809, "c": 10.032}, "sites": [["Cs", "4c", 0.0692, 0.25, 0.1387], ["Ba", "4c", 0.1515, 0.25, 0.5979], ["P", "4c", 0.3226, 0.25, 0.8834], ["S", "4c", 0.4104, 0.25, 0.0603], ["S", "4c", 0.4296, 0.25, 0.7212], ["S", "8d", 0.2226, 0.0041, 0.8704]], "relaxed_in": "r²SCAN+rVV10", "starting_structure": "a calculated one from the Materials Project"}, "values": {"mean_charges_e": {"Cs": 0.83, "Ba": 1.52, "P": 1.61, "S": -0.99}, "mean_basin_volumes_Å3": {"Cs": 36.7, "Ba": 26.5, "P": 9.8, "S": 31.4}}, "ground_state": {"method": "r²SCAN+rVV10", "program": "our DFT code", "energy_above_hull_meV_per_atom": 0, "magnetic_order": "none"}, "run_times": {"this_property": ["Our DFT code, r²SCAN+rVV10 single point with Bader charges (28 atoms, 54 k-points): 34 s on 16 vCPUs (AMD EPYC)."]}}